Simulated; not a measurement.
{"material": "AgMg(110) on SiC(11−20) (4H structure)", "family": "metal films on covalent crystals", "design": {"metal": "AgMg(110)", "substrate": "4H-SiC(11-20)"}, "interface": "AgMg(110) on SiC(11−20) (4H structure)", "metal_structure": "caesium chloride", "model": "A clean film on a clean face, at 0 K. It is strained to a common cell with at least six of its atoms to a layer, and never to a smaller one or a multiple of that, even where the two lattices match, so it usually meets the face at many different sites. The work of adhesion is the work to part them, or twice the metal's surface energy if that is less. The contact angle follows from it by the Young–Dupré equation.", "method": "r²SCAN+rVV10 with PAW at 450 eV, in the DFT code. The learned potential PET-MAD searched for the face's reconstruction and the film's placing, and DFT relaxed the lowest that it found, with the ceramic's lower half held and the film's outer layers rigid. There is no dipole correction. Each material's crystal and surface energy, and an insulator's band edges, were calculated once beforehand, and aren't among this design's timed runs.", "check_against_measurements": {"summary": "This method failed its check. The work of adhesion was compared with published wetting, mostly read at second hand. Nearly all is of liquid drops, whose works were divided by 0.78, the median ratio of the liquids' measured tensions to the calculated surface energies. On 27 pairs, changes were 0.65 J/m² off, where 0.45 was allowed and predicting none gives 0.61, and the values were 0.7 J/m² too high on average, perhaps because the measured faces were oxidised. Changes of metal on one crystal were 0.44 off, against 0.70, and changes of crystal 0.92, against 0.36. The angle was not scored, and the height and the barrier are unchecked. Only six of the listed crystals were compared, and no film of Sb, Bi or a compound.", "properties": {}}, "warnings": ["The film is perfectly ordered, and none of its elements is let gather at a face. Its contact angle is only formal."], "work_of_adhesion_J_per_m2": 2.02, "work_to_part_J_per_m2": 2.02, "work_to_part_before_sides_relax_J_per_m2": 2.6, "work_to_part_by_PET_MAD_J_per_m2": 1.77, "given_back_as_sides_relax_J_per_m2": {"film": 0.16, "ceramic": 0.42}, "contact_angle_degrees": 32, "metal_surface_energy_J_per_m2": 1.09, "ceramic_surface_energy_mean_of_both_faces_J_per_m2": 3.26, "first_layer_above_highest_ceramic_atom_angstrom": 2.02, "first_layer_to_nearest_ceramic_atom": {"Ag–Si": {"least_angstrom": 2.52, "mean_angstrom": 2.72, "film_atoms": 7, "film_atoms_near_the_least": 7, "near_means_within_angstrom": 0.35}, "Ag–C": {"least_angstrom": 2.25, "mean_angstrom": 2.68, "film_atoms": 7, "film_atoms_near_the_least": 4, "near_means_within_angstrom": 0.35}, "Mg–Si": {"least_angstrom": 2.58, "mean_angstrom": 2.79, "film_atoms": 7, "film_atoms_near_the_least": 5, "near_means_within_angstrom": 0.35}, "Mg–C": {"least_angstrom": 2.14, "mean_angstrom": 2.37, "film_atoms": 7, "film_atoms_near_the_least": 6, "near_means_within_angstrom": 0.35}}, "in_the_top_angstrom_of_a_cell_of_the_bare_face": "4 C and 4 Si", "area_angstrom2": 107.2, "film_principal_strains": [0.0577, -0.0525], "angle_as_laid_between_film_shortest_in_plane_bond_and_face_shortest_repeat_degrees": 32.2, "k_mesh": [3, 3, 1], "electron_barrier_with_HSE06_edges_eV": 1.53, "ceramic_HSE06_gap_on_its_mesh_eV": 3.14, "barrier_range_over_the_middle_atoms_eV": 0.21, "barrier_definition": "The bulk's HSE06 conduction edge, lined up on the electrostatic potential at the slab's middle atoms, less the slab's r²SCAN+rVV10 Fermi level. The range is the span of those atoms' line-ups. That span is between single sites of a thin, relaxed slab, and isn't the mean's error. In 173 test designs the innermost atoms alone moved the mean by at most about 0.25 eV.", "bulk_HSE06_and_r2SCAN_edges_seconds_on_16_CPUs": 20, "crystals": ["SiC is indexed in P63mc, with a = 3.075 Å, c = 10.067 Å, as DFT relaxed it. It started from the Materials Project's entry mp-11714, which PET-MAD relaxed first.", "AgMg is indexed in Pm-3m, with a = 3.288 Å, as DFT relaxed it. It started from the Crystallography Open Database's entry 1509456, which PET-MAD relaxed first."], "structure_relaxed_by_PET_MAD": {"cell_angstrom": [[0.0, 10.067, 0.0], [-10.651, 0.0, 0.0], [0.0, 0.0, 27.812]], "elements": ["Si", "Si", "Si", "Si", "Si", "Si", "Si", "Si", "C", "C", "C", "C", "C", "C", "C", "C", "Si", "Si", "Si", "Si", "Si", "Si", "Si", "Si", "C", "C", "C", "C", "C", "C", "C", "C", "Si", "Si", "Si", "Si", "Si", "Si", "Si", "Si", "C", "C", "C", "C", "C", "C", "C", "C", "Si", "Si", "Si", "Si", "Si", "Si", "C", "C", "C", "C", "C", "C", "Si", "Si", "C", "C", "Si", "Si", "Si", "Si", "Si", "Si", "Si", "Si", "C", "C", "C", "C", "C", "C", "C", "C", "Si", "Si", "Si", "Si", "C", "C", "C", "C", "Si", "Si", "Si", "Si", "C", "C", "C", "C", "Mg", "Mg", "Mg", "Mg", "Mg", "Mg", "Mg", "Ag", "Ag", "Ag", "Ag", "Ag", "Ag", "Ag", "Mg", "Mg", "Mg", "Mg", "Mg", "Mg", "Mg", "Ag", "Ag", "Ag", "Ag", "Ag", "Ag", "Ag", "Mg", "Mg", "Mg", "Mg", "Mg", "Mg", "Mg", "Ag", "Ag", "Ag", "Ag", "Ag", "Ag", "Ag", "Mg", "Mg", "Mg", "Mg", "Mg", "Mg", "Mg", "Ag", "Ag", "Ag", "Ag", "Ag", "Ag", "Ag"], "positions_angstrom": [[-2.83, 9.962, 5.727], [-8.155, 9.962, 5.727], [-2.493, 4.929, 5.728], [-7.819, 4.929, 5.728], [-1.075, 7.463, 5.771], [-6.4, 7.463, 5.771], [-4.248, 2.43, 5.772], [-9.574, 2.43, 5.772], [-2.655, 8.221, 5.5], [-7.981, 8.221, 5.5], [-2.668, 3.188, 5.5], [-7.993, 3.188, 5.5], [-0.918, 5.729, 5.589], [-6.244, 5.729, 5.589], [-4.405, 0.696, 5.589], [-9.731, 0.696, 5.589], [-5.33, 0.018, 7.027], [-0.004, 0.018, 7.027], [-5.32, 5.052, 7.027], [-10.645, 5.052, 7.027], [-3.543, 7.565, 6.996], [-8.868, 7.565, 6.996], [-1.781, 2.532, 6.996], [-7.107, 2.532, 6.996], [-5.304, 8.208, 7.049], [-10.629, 8.208, 7.049], [-5.346, 3.175, 7.049], [-0.02, 3.175, 7.049], [-3.564, 5.681, 7.034], [-8.89, 5.681, 7.034], [-1.76, 0.648, 7.034], [-7.086, 0.648, 7.034], [-2.663, -0.0, 8.603], [-7.988, -0.0, 8.603], [-2.663, 5.033, 8.603], [-7.988, 5.033, 8.603], [-0.888, 7.549, 8.603], [-6.213, 7.549, 8.603], [-4.438, 2.516, 8.603], [-9.764, 2.516, 8.603], [-2.663, 8.18, 8.603], [-7.988, 8.18, 8.603], [-2.663, 3.146, 8.603], [-7.988, 3.146, 8.603], [-0.888, 5.656, 8.603], [-6.213, 5.656, 8.603], [-4.438, 0.623, 8.603], [-9.764, 0.623, 8.603], [-5.323, -0.005, 10.142], [0.007, 0.009, 10.133], [-5.33, 5.028, 10.139], [-0.005, 5.044, 10.137], [-3.559, 7.537, 10.126], [-8.877, 7.555, 10.145], [-5.333, 8.172, 10.145], [-0.0, 8.187, 10.147], [-5.322, 3.138, 10.147], [-0.001, 3.156, 10.149], [-3.552, 5.646, 10.134], [-8.884, 5.664, 10.12], [-1.77, 2.512, 10.136], [-7.099, 2.512, 10.134], [-1.771, 0.622, 10.136], [-7.094, 0.623, 10.133], [-2.662, -0.002, 11.689], [-7.966, 0.01, 11.706], [-2.67, 5.012, 11.696], [-8.007, 5.053, 11.679], [-0.878, 7.559, 11.704], [-6.242, 7.538, 11.704], [-4.432, 2.49, 11.7], [-9.765, 2.554, 11.717], [-2.651, 8.184, 11.68], [-7.999, 8.201, 11.701], [-2.663, 3.133, 11.693], [-8.001, 3.172, 11.68], [-0.921, 5.677, 11.679], [-6.246, 5.651, 11.673], [-4.421, 0.605, 11.7], [-9.719, 0.669, 11.648], [-5.368, 9.985, 13.193], [0.021, 10.09, 13.11], [-5.326, 4.945, 13.152], [-10.601, 5.072, 13.146], [-5.363, 8.14, 13.216], [-10.67, 8.224, 13.248], [-5.312, 3.12, 13.217], [-0.002, 3.209, 13.267], [-3.701, 7.452, 13.041], [-8.928, 7.553, 13.219], [-1.697, 2.447, 13.158], [-7.027, 2.466, 13.105], [-3.646, 5.649, 13.124], [-8.917, 5.727, 13.113], [-1.71, 0.613, 13.155], [-7.046, 0.657, 13.158], [-4.022, 12.628, 14.94], [-1.887, 8.739, 14.51], [-11.614, 13.964, 15.413], [-7.024, 10.84, 15.355], [-5.587, 6.989, 15.137], [-9.935, 9.792, 15.632], [-8.461, 15.442, 15.171], [-6.375, 13.901, 15.449], [-4.416, 9.754, 15.576], [-2.956, 16.024, 15.257], [-9.204, 12.569, 14.961], [-7.931, 8.111, 15.623], [-1.8, 11.233, 15.572], [-10.921, 6.708, 15.404], [-4.655, 14.83, 17.548], [-3.18, 10.444, 17.85], [-1.699, 5.999, 17.736], [-7.821, 13.192, 17.641], [-6.174, 8.926, 17.724], [-10.75, 11.886, 17.708], [-9.377, 7.523, 17.791], [-5.413, 11.962, 17.501], [-3.88, 7.582, 17.484], [-2.506, 13.198, 17.622], [-8.429, 10.379, 17.764], [-7.047, 6.049, 17.569], [-11.774, 8.805, 17.395], [-9.976, 14.784, 17.611], [-3.955, 12.56, 19.987], [-2.433, 8.245, 19.987], [-11.563, 13.998, 19.987], [-6.998, 11.121, 19.987], [-5.476, 6.807, 19.987], [-10.041, 9.683, 19.987], [-8.519, 15.436, 19.987], [-6.237, 13.998, 19.988], [-4.715, 9.683, 19.988], [-3.194, 15.436, 19.988], [-9.28, 12.56, 19.988], [-7.759, 8.245, 19.988], [-1.672, 11.121, 19.988], [-10.802, 6.807, 19.988], [-4.715, 14.717, 22.312], [-3.194, 10.402, 22.312], [-1.672, 6.088, 22.312], [-7.759, 13.278, 22.312], [-6.237, 8.964, 22.312], [-10.802, 11.84, 22.312], [-9.28, 7.526, 22.312], [-5.476, 11.84, 22.312], [-3.955, 7.526, 22.312], [-2.433, 13.278, 22.312], [-8.519, 10.402, 22.312], [-6.998, 6.088, 22.312], [-11.563, 8.964, 22.312], [-10.041, 14.717, 22.312]]}, "structure_relaxed_by_DFT": {"cell_angstrom": [[0.0, 10.067, 0.0], [-10.651, 0.0, 0.0], [0.0, 0.0, 27.812]], "elements": ["Si", "Si", "Si", "Si", "Si", "Si", "Si", "Si", "C", "C", "C", "C", "C", "C", "C", "C", "Si", "Si", "Si", "Si", "Si", "Si", "Si", "Si", "C", "C", "C", "C", "C", "C", "C", "C", "Si", "Si", "Si", "Si", "Si", "Si", "Si", "Si", "C", "C", "C", "C", "C", "C", "C", "C", "Si", "Si", "Si", "Si", "Si", "Si", "C", "C", "C", "C", "C", "C", "Si", "Si", "C", "C", "Si", "Si", "Si", "Si", "Si", "Si", "Si", "Si", "C", "C", "C", "C", "C", "C", "C", "C", "Si", "Si", "Si", "Si", "C", "C", "C", "C", "Si", "Si", "Si", "Si", "C", "C", "C", "C", "Mg", "Mg", "Mg", "Mg", "Mg", "Mg", "Mg", "Ag", "Ag", "Ag", "Ag", "Ag", "Ag", "Ag", "Mg", "Mg", "Mg", "Mg", "Mg", "Mg", "Mg", "Ag", "Ag", "Ag", "Ag", "Ag", "Ag", "Ag", "Mg", "Mg", "Mg", "Mg", "Mg", "Mg", "Mg", "Ag", "Ag", "Ag", "Ag", "Ag", "Ag", "Ag", "Mg", "Mg", "Mg", "Mg", "Mg", "Mg", "Mg", "Ag", "Ag", "Ag", "Ag", "Ag", "Ag", "Ag"], "positions_angstrom": [[-2.83, 9.962, 5.727], [-8.155, 9.962, 5.727], [-2.493, 4.929, 5.728], [-7.819, 4.929, 5.728], [-1.075, 7.463, 5.771], [-6.4, 7.463, 5.771], [-4.248, 2.43, 5.772], [-9.574, 2.43, 5.772], [-2.655, 8.221, 5.5], [-7.981, 8.221, 5.5], [-2.668, 3.188, 5.5], [-7.993, 3.188, 5.5], [-0.918, 5.729, 5.589], [-6.244, 5.729, 5.589], [-4.405, 0.696, 5.589], [-9.731, 0.696, 5.589], [-5.33, 0.018, 7.027], [-0.004, 0.018, 7.027], [-5.32, 5.052, 7.027], [-10.645, 5.052, 7.027], [-3.543, 7.565, 6.996], [-8.868, 7.565, 6.996], [-1.781, 2.532, 6.996], [-7.107, 2.532, 6.996], [-5.304, 8.208, 7.049], [-10.629, 8.208, 7.049], [-5.346, 3.175, 7.049], [-0.02, 3.175, 7.049], [-3.564, 5.681, 7.034], [-8.89, 5.681, 7.034], [-1.76, 0.648, 7.034], [-7.086, 0.648, 7.034], [-2.663, -0.0, 8.603], [-7.988, -0.0, 8.603], [-2.663, 5.033, 8.603], [-7.988, 5.033, 8.603], [-0.888, 7.549, 8.603], [-6.213, 7.549, 8.603], [-4.438, 2.516, 8.603], [-9.764, 2.516, 8.603], [-2.663, 8.18, 8.603], [-7.988, 8.18, 8.603], [-2.663, 3.146, 8.603], [-7.988, 3.146, 8.603], [-0.888, 5.656, 8.603], [-6.213, 5.656, 8.603], [-4.438, 0.623, 8.603], [-9.764, 0.623, 8.603], [-5.325, -0.004, 10.142], [0.009, 0.01, 10.137], [-5.333, 5.029, 10.138], [-0.005, 5.044, 10.135], [-3.563, 7.543, 10.119], [-8.88, 7.559, 10.142], [-5.335, 8.176, 10.141], [-0.0, 8.191, 10.142], [-5.325, 3.142, 10.142], [-0.002, 3.158, 10.147], [-3.559, 5.654, 10.122], [-8.886, 5.667, 10.115], [-1.769, 2.515, 10.126], [-7.102, 2.515, 10.131], [-1.767, 0.628, 10.128], [-7.094, 0.628, 10.127], [-2.667, 0.003, 11.674], [-7.972, 0.013, 11.696], [-2.667, 5.019, 11.671], [-8.005, 5.05, 11.671], [-0.889, 7.563, 11.695], [-6.255, 7.538, 11.691], [-4.432, 2.492, 11.69], [-9.759, 2.55, 11.713], [-2.651, 8.196, 11.659], [-8.003, 8.207, 11.689], [-2.669, 3.143, 11.67], [-7.999, 3.174, 11.674], [-0.924, 5.685, 11.667], [-6.25, 5.657, 11.662], [-4.42, 0.612, 11.689], [-9.725, 0.667, 11.653], [-5.362, 9.991, 13.191], [0.025, 10.09, 13.14], [-5.323, 4.966, 13.15], [-10.604, 5.074, 13.134], [-5.37, 8.139, 13.195], [-10.681, 8.219, 13.234], [-5.307, 3.134, 13.2], [-0.005, 3.22, 13.245], [-3.699, 7.469, 13.027], [-8.935, 7.557, 13.207], [-1.688, 2.458, 13.109], [-7.026, 2.477, 13.104], [-3.64, 5.668, 13.076], [-8.92, 5.728, 13.093], [-1.704, 0.628, 13.122], [-7.033, 0.667, 13.125], [-4.003, 12.68, 14.934], [-1.911, 8.712, 14.591], [-11.562, 13.952, 15.385], [-7.036, 10.857, 15.341], [-5.547, 6.972, 15.136], [-9.918, 9.803, 15.603], [-8.461, 15.421, 15.15], [-6.315, 13.989, 15.448], [-4.439, 9.818, 15.534], [-2.923, 15.894, 15.2], [-9.171, 12.604, 14.972], [-7.909, 8.12, 15.536], [-1.783, 11.235, 15.499], [-10.898, 6.715, 15.369], [-4.599, 14.881, 17.508], [-3.131, 10.439, 17.781], [-1.66, 6.007, 17.679], [-7.806, 13.151, 17.554], [-6.136, 8.892, 17.654], [-10.729, 11.892, 17.646], [-9.328, 7.498, 17.713], [-5.348, 12.024, 17.473], [-3.756, 7.653, 17.316], [-2.494, 13.195, 17.564], [-8.419, 10.343, 17.749], [-7.03, 6.03, 17.555], [-11.662, 8.834, 17.45], [-9.945, 14.756, 17.581], [-3.922, 12.552, 19.913], [-2.4, 8.238, 19.913], [-11.53, 13.99, 19.913], [-6.965, 11.114, 19.913], [-5.443, 6.8, 19.913], [-10.008, 9.676, 19.913], [-8.487, 15.428, 19.913], [-6.204, 13.99, 19.913], [-4.683, 9.676, 19.913], [-3.161, 15.428, 19.913], [-9.247, 12.552, 19.913], [-7.726, 8.238, 19.913], [-1.64, 11.114, 19.913], [-10.769, 6.8, 19.913], [-4.683, 14.709, 22.237], [-3.161, 10.395, 22.237], [-1.639, 6.081, 22.237], [-7.726, 13.271, 22.237], [-6.204, 8.957, 22.237], [-10.769, 11.833, 22.237], [-9.247, 7.519, 22.237], [-5.443, 11.833, 22.237], [-3.922, 7.519, 22.237], [-2.4, 13.271, 22.237], [-8.487, 10.395, 22.237], [-6.965, 6.081, 22.237], [-11.53, 8.957, 22.237], [-10.008, 14.709, 22.237]]}, "run_times": ["search of a film's placings with PET-MAD (152 atoms): 170 s on 16 vCPUs (AMD EPYC).", "r²SCAN+rVV10 relaxation of a slab, 5 runs (56 to 152 atoms): 138 to 808 s each on 16 vCPUs (AMD EPYC, Intel Xeon).", "r²SCAN+rVV10 levels of a slab (152 atoms): 136 s on 16 vCPUs (Intel Xeon)."]}